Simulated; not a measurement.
{"formula": "TaNbO2N2", "space_group": "C2/m", "property": "large polarons", "method": {"name": "r²SCAN, by Fröhlich's model and Feynman's solution of it, from the band masses, the Born charges and the vibrations at Γ", "program": "dft", "known_error": "In our tests on six simple semiconductors and halides, the electrons' coupling lay within 20% of the value that follows from measurements in five (listed by Devreese, arXiv:cond-mat/0004497) and was half of it in CuCl (whose measured phonon we took from memory), and holes, edges of d or f bands and compounds of Pb, Bi or Po weren't tested."}, "notes": ["Spin–orbit coupling is left out. Where an edge is made of the levels of Ta, other than s levels, it can change that carrier's mass severalfold, and the other values change with the mass.", "Masses are in electron masses, at the polar phonons' energy from each band edge, and α is the Fröhlich coupling. The model leaves out short-range forces, which can trap a carrier whatever its α.", "Here k is in the reciprocal vectors of the cell that is given.", "The remaining notes are on the crystal's structure and ground state.", "The gap in r²SCAN is typically 20 to 30% too narrow, by our tests."], "structure": {"cell": {"a": 13.086, "b": 3.855, "c": 6.746, "beta": 107.77}, "sites": [["Ta", "4i", 0.1046, 0, 0.211], ["Nb", "4i", 0.1857, 0, 0.8065], ["O", "4i", 0.1411, 0, 0.5068], ["O", "4i", 0.3681, 0, 0.7905], ["N", "4i", 0.0539, 0, 0.8625], ["N", "4i", 0.2575, 0, 0.148]], "relaxed_in": "r²SCAN", "starting_structure": "a calculated one, made by putting other elements into a structure from the Materials Project or the Crystallography Open Database and relaxing it with the learned potential PET-OMat"}, "values": {"electron_frohlich_coupling": 1.75, "electron_polaron_binding_meV": 157, "electron_polaron_mass_m_e": 1.9, "hole_frohlich_coupling": null, "hole_polaron_binding_meV": null, "hole_polaron_mass_m_e": null, "mean_longitudinal_polar_phonon_meV": 88}, "ground_state": {"method": "r²SCAN", "program": "dft", "energy_above_hull_meV_per_atom": 41, "magnetic_order": "none"}, "notes_on_the_results": {"notes": ["ε∞ is 7.26 and ε₀ is 39.1, and 1/ε∞ − 1/ε₀, as a mean over directions, is 0.112. The longitudinal polar modes that screen most lie between 43 and 124 meV.", "Electrons, at a point near k = (0.21, 0, 0.21): the conductivity mass is 1.3, and α uses ⟨√m⟩² = 1.5. Summed over the polar modes, α is 1.75, and with a mean phonon of 88 meV the length √(ħ/2mω) is 5.4 Å. That is only a few atomic spacings, so the model's values are rough. The polaron is bound by 157 meV, and its mass is 1.9. With the band's anisotropy, the coupling adds to the polaron's mass, to first order, as α = 2.25 would in a round band. By direction and band, the masses run from about 0.59 to 5.4 or more, so one mass stands for them only roughly. At 0.39 Å⁻¹ from this edge the band is still within 0.05 eV of it, so these carriers' values are rough.", "Holes, at a point near k = (0, 0.33, 0): the conductivity mass is 2.7, and α uses ⟨√m⟩² = 2.5. Summed over the polar modes, α is 2.21, and with a mean phonon of 87 meV the length √(ħ/2mω) is 4.2 Å. The polaron is bound by 198 meV, and its mass is 5.1. With the band's anisotropy, the coupling adds to the polaron's mass, to first order, as α = 3.12 would in a round band. By direction and band, the masses run from about 1.0 to 24 or more, so one mass stands for them only roughly. So heavy a carrier, with so short a length, may really be a small polaron, which this model doesn't describe. Many carriers would lie further from the edge than the band was followed, so the conductivity mass and the polaron's mass are rough. The band is no ellipsoid, and by a rough estimate its warping could change the polaron's mass by over a fifth. None of these numbers for the holes counts as a value, since in r²SCAN another valley at the zone-boundary point k = (1, 0, 0), or a flat stretch of the band, lies within 0.05 eV of their edge, and the model leaves that out.", "Each band within 0.12 eV of an edge is calculated out to 0.4 Å⁻¹ from it, and interpolated smoothly between the calculated directions. The conductivity mass is from the carriers' mean squared speed in those bands, by Boltzmann's weights. Their kT is set to two fifths of the phonons' energy, so that a parabolic band's current would be carried at that energy.", "For the coupling and the range of masses, a band is taken as a parabola in each direction, which understates α and the polaron's mass where it flattens further out. Where it doesn't reach the phonons' energy, the parabola is fitted where it comes nearest to that, and is rough. In the coupling, a split-off band counts by its Boltzmann factor at 300 K, or is left out if it's over 0.04 eV away and flat in some direction. A polaron's mass is the conductivity mass times the factor that Feynman's whole solution gives for the ellipsoid that best fits its band."]}, "run_times": {"this_property": ["r²SCAN DFPT Γ-point phonons, permittivity and Born charges with their ground state (12 atoms, 96 k-points, further k-points of its own for the field's response): 54 s on 4 vCPUs (AMD EPYC 9R45).", "r²SCAN single point with band energies, 2 runs (12 atoms, 72 k-points, bands at 197 k-points): 4 to 9 s each on 16 vCPUs.", "r²SCAN single point with band energies, 4 runs (12 atoms, 72 k-points): from 12 s (bands at 1 k-point) to 18 s (bands at 31 k-points) on 4 vCPUs (Intel Xeon), summing to 57 s.", "r²SCAN single point with band energies (12 atoms, 72 k-points, bands at 197 k-points): 20 s on 4 vCPUs (Intel Xeon).", "Together these used 12 vCPU-minutes."]}}